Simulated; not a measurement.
{"series": "an adatom's exchange into the top layer, as the dopant changes (crystal: Si; face: (001)-2×1; cover: none; strain: strained by +3.0% in its plane)", "what_changes": "the dopant", "about": "These values are gathered from the members' own records, and the series may have further members that aren't given here. A pair of members is compared in the methods that have both. The methods disagree on it if two put it in opposite orders, each by more than any stated margin, and it's otherwise too close to tell if one is within that margin. Signs are counted likewise. A percentage is null where the mean size is within the margin. Agreement between methods doesn't show that they're right.", "quantities": [{"quantity": "the barrier from the lowest earlier minimum on the surface to the saddle, in eV", "methods_and_checks": ["Plane-wave PAW DFT on slabs in the DFT code, with no zero-point terms. A learned potential proposed the structures, r²SCAN+rVV10 converged them, and any other method is a single point on those. This sort of step hasn't been checked against measurements. Where 17 of our saddles' energies from the gas were set against experiments, mostly for small molecules on silicon and metals, r²SCAN+rVV10 was off by 0.38 eV on average (70% of their mean size), and too low in 16. On the same structures the error was 0.30 eV (55%) in rev-vdW-DF2, 0.28 eV (51%) in RPBE. RPBE has no dispersion term, so can put a state that dispersion binds, as it does a large adsorbed molecule, far too high. The methods' agreement is therefore also counted without it."], "members": [{"member": "Al", "note": "Its own record lists a doubt. In one of its states a bare dimer is flat, and the methods disagree on what that costs. ", "r²SCAN+rVV10": 1.07, "HSE06-D3(BJ)": 0.81, "rev-vdW-DF2": 0.85, "RPBE": 0.91}, {"member": "As", "note": "Its own record lists a doubt. In one of its states a bare dimer is flat, and the methods disagree on what that costs. The program warned of one of its states in rev-vdW-DF2 and RPBE.", "r²SCAN+rVV10": 1.16, "HSE06-D3(BJ)": 1.12, "rev-vdW-DF2": 1.11, "RPBE": 1.18}, {"member": "Bi", "note": "No path was found."}, {"member": "C", "note": "Its own record lists a doubt. In one of its states a bare dimer is flat, and the methods disagree on what that costs. ", "r²SCAN+rVV10": 1.0, "HSE06-D3(BJ)": 0.95, "rev-vdW-DF2": 0.89, "RPBE": 0.9}, {"member": "Ga", "note": "Its own record lists a doubt. In one of its states a bare dimer is flat, and the methods disagree on what that costs. ", "r²SCAN+rVV10": 1.48, "HSE06-D3(BJ)": 1.5, "rev-vdW-DF2": 1.47, "RPBE": 1.51}, {"member": "Ge", "note": "Its own record lists a doubt. In one of its states a bare dimer is flat, and the methods disagree on what that costs. The program warned of one of its states in rev-vdW-DF2.", "r²SCAN+rVV10": 1.37, "HSE06-D3(BJ)": 1.46, "rev-vdW-DF2": 1.47, "RPBE": 1.52}, {"member": "In", "note": "Its own record lists a doubt. In one of its states a bare dimer is flat, and the methods disagree on what that costs. The program warned of one of its states in HSE06-D3(BJ) and rev-vdW-DF2.", "r²SCAN+rVV10": 1.61, "HSE06-D3(BJ)": 1.65, "rev-vdW-DF2": 1.76, "RPBE": 1.94}, {"member": "N", "note": "Its own record lists a doubt. In one of its states a bare dimer is flat, and the methods disagree on what that costs. The program warned of one of its states in HSE06-D3(BJ).", "r²SCAN+rVV10": 1.26, "HSE06-D3(BJ)": 1.27, "rev-vdW-DF2": 1.11, "RPBE": 1.11}, {"member": "P", "note": "Its own record lists a doubt. In one of its states a bare dimer is flat, and the methods disagree on what that costs. The program warned of one of its states in rev-vdW-DF2.", "r²SCAN+rVV10": 1.1, "HSE06-D3(BJ)": 1.05, "rev-vdW-DF2": 0.97, "RPBE": 1.05}, {"member": "Pb", "note": "No path was found."}, {"member": "S", "note": "Its value was withheld."}, {"member": "Sb", "note": "No path was found."}, {"member": "Sn", "note": "No path was found."}, {"member": "Te", "note": "Its own record lists a doubt. In one of its states a bare dimer is flat, and the methods disagree on what that costs. ", "r²SCAN+rVV10": 1.9, "HSE06-D3(BJ)": 1.88, "rev-vdW-DF2": 1.85, "RPBE": 2.08}], "agreement": {"margin": 0.03, "all methods but RPBE": {"on_each_member's_sign": {"agree": 9, "disagree": 0}, "on_each_pair's_order": {"agree": 32, "disagree": 1, "too_close_to_tell": 3}}, "all methods": {"on_each_member's_sign": {"agree": 9, "disagree": 0}, "on_each_pair's_order": {"agree": 32, "disagree": 2, "too_close_to_tell": 2}}, "HSE06-D3(BJ) against r²SCAN+rVV10": {"on_each_member's_sign": {"agree": 9, "disagree": 0}, "on_each_pair's_order": {"agree": 34, "disagree": 1, "too_close_to_tell": 1}, "mean_difference": -0.0289, "mean_absolute_difference_as_percent_of_the_mean_size": 4.9, "mean_absolute_difference_in_changes_between_members_as_percent_of_their_mean_size": 30.0}, "rev-vdW-DF2 against r²SCAN+rVV10": {"on_each_member's_sign": {"agree": 9, "disagree": 0}, "on_each_pair's_order": {"agree": 32, "disagree": 1, "too_close_to_tell": 3}, "mean_difference": -0.0522, "mean_absolute_difference_as_percent_of_the_mean_size": 8.1, "mean_absolute_difference_in_changes_between_members_as_percent_of_their_mean_size": 40.9}, "RPBE against r²SCAN+rVV10": {"on_each_member's_sign": {"agree": 9, "disagree": 0}, "on_each_pair's_order": {"agree": 32, "disagree": 1, "too_close_to_tell": 3}, "mean_difference": 0.0278, "mean_absolute_difference_as_percent_of_the_mean_size": 9.8, "mean_absolute_difference_in_changes_between_members_as_percent_of_their_mean_size": 57.0}}}, {"quantity": "the largest rise on the whole way from the reactants to the products, any desorption included, in eV", "methods_and_checks": ["Plane-wave PAW DFT on slabs in the DFT code, with no zero-point terms. A learned potential proposed the structures, r²SCAN+rVV10 converged them, and any other method is a single point on those. This sort of step hasn't been checked against measurements. Where 17 of our saddles' energies from the gas were set against experiments, mostly for small molecules on silicon and metals, r²SCAN+rVV10 was off by 0.38 eV on average (70% of their mean size), and too low in 16. On the same structures the error was 0.30 eV (55%) in rev-vdW-DF2, 0.28 eV (51%) in RPBE. RPBE has no dispersion term, so can put a state that dispersion binds, as it does a large adsorbed molecule, far too high. The methods' agreement is therefore also counted without it."], "members": [{"member": "Al", "note": "Its own record lists a doubt. In one of its states a bare dimer is flat, and the methods disagree on what that costs. ", "r²SCAN+rVV10": 1.07, "HSE06-D3(BJ)": 0.81, "rev-vdW-DF2": 0.85, "RPBE": 0.91}, {"member": "As", "note": "Its own record lists a doubt. In one of its states a bare dimer is flat, and the methods disagree on what that costs. The program warned of one of its states in rev-vdW-DF2 and RPBE.", "r²SCAN+rVV10": 1.16, "HSE06-D3(BJ)": 1.12, "rev-vdW-DF2": 1.11, "RPBE": 1.18}, {"member": "Bi", "note": "No path was found."}, {"member": "C", "note": "Its own record lists a doubt. In one of its states a bare dimer is flat, and the methods disagree on what that costs. ", "r²SCAN+rVV10": 1.0, "HSE06-D3(BJ)": 0.95, "rev-vdW-DF2": 0.89, "RPBE": 0.9}, {"member": "Ga", "note": "Its own record lists a doubt. In one of its states a bare dimer is flat, and the methods disagree on what that costs. ", "r²SCAN+rVV10": 1.48, "HSE06-D3(BJ)": 1.5, "rev-vdW-DF2": 1.47, "RPBE": 1.51}, {"member": "Ge", "note": "Its own record lists a doubt. In one of its states a bare dimer is flat, and the methods disagree on what that costs. The program warned of one of its states in rev-vdW-DF2.", "r²SCAN+rVV10": 1.37, "HSE06-D3(BJ)": 1.46, "rev-vdW-DF2": 1.47, "RPBE": 1.52}, {"member": "In", "note": "Its own record lists a doubt. In one of its states a bare dimer is flat, and the methods disagree on what that costs. The program warned of one of its states in HSE06-D3(BJ) and rev-vdW-DF2.", "r²SCAN+rVV10": 1.61, "HSE06-D3(BJ)": 1.65, "rev-vdW-DF2": 1.76, "RPBE": 1.94}, {"member": "N", "note": "Its own record lists a doubt. In one of its states a bare dimer is flat, and the methods disagree on what that costs. The program warned of one of its states in HSE06-D3(BJ).", "r²SCAN+rVV10": 1.26, "HSE06-D3(BJ)": 1.27, "rev-vdW-DF2": 1.11, "RPBE": 1.11}, {"member": "P", "note": "Its own record lists a doubt. In one of its states a bare dimer is flat, and the methods disagree on what that costs. The program warned of one of its states in rev-vdW-DF2.", "r²SCAN+rVV10": 1.1, "HSE06-D3(BJ)": 1.05, "rev-vdW-DF2": 0.97, "RPBE": 1.05}, {"member": "Pb", "note": "No path was found."}, {"member": "S", "note": "Its value was withheld."}, {"member": "Sb", "note": "No path was found."}, {"member": "Sn", "note": "No path was found."}, {"member": "Te", "note": "Its own record lists a doubt. In one of its states a bare dimer is flat, and the methods disagree on what that costs. ", "r²SCAN+rVV10": 1.9, "HSE06-D3(BJ)": 1.88, "rev-vdW-DF2": 1.85, "RPBE": 2.08}], "agreement": {"margin": 0.03, "all methods but RPBE": {"on_each_member's_sign": {"agree": 9, "disagree": 0}, "on_each_pair's_order": {"agree": 32, "disagree": 1, "too_close_to_tell": 3}}, "all methods": {"on_each_member's_sign": {"agree": 9, "disagree": 0}, "on_each_pair's_order": {"agree": 32, "disagree": 2, "too_close_to_tell": 2}}, "HSE06-D3(BJ) against r²SCAN+rVV10": {"on_each_member's_sign": {"agree": 9, "disagree": 0}, "on_each_pair's_order": {"agree": 34, "disagree": 1, "too_close_to_tell": 1}, "mean_difference": -0.0289, "mean_absolute_difference_as_percent_of_the_mean_size": 4.9, "mean_absolute_difference_in_changes_between_members_as_percent_of_their_mean_size": 30.0}, "rev-vdW-DF2 against r²SCAN+rVV10": {"on_each_member's_sign": {"agree": 9, "disagree": 0}, "on_each_pair's_order": {"agree": 32, "disagree": 1, "too_close_to_tell": 3}, "mean_difference": -0.0522, "mean_absolute_difference_as_percent_of_the_mean_size": 8.1, "mean_absolute_difference_in_changes_between_members_as_percent_of_their_mean_size": 40.9}, "RPBE against r²SCAN+rVV10": {"on_each_member's_sign": {"agree": 9, "disagree": 0}, "on_each_pair's_order": {"agree": 32, "disagree": 1, "too_close_to_tell": 3}, "mean_difference": 0.0278, "mean_absolute_difference_as_percent_of_the_mean_size": 9.8, "mean_absolute_difference_in_changes_between_members_as_percent_of_their_mean_size": 57.0}}}, {"quantity": "the reaction energy, in eV"}]}